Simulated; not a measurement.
{"formula": "Y2Al3Sn", "space_group": "Pmm2", "property": "optical response and colour of a metal", "method": {"name": "r²SCAN", "program": "dft", "known_error": "In our tests on 21 metals, its reflectance near 633 nm missed the measured one by 4 percentage points in the median, but by 19 to 28 in copper, TiN and AuAl₂, and in an earlier test by 38 in VN."}, "notes": ["The spectrum is that of independent particles, without local fields or spin–orbit coupling. The free electrons' damping isn't calculated, but taken as 0.1 eV. The transitions between bands are smeared by 0.1 eV, and their lifetimes, which would smooth peaks and dips, are left out.", "A reflectance is a flat surface's at normal incidence, and the colour is that of its mirror reflection in daylight. They and ε are means over polarisations. The film is free-standing and has that mean ε, and the sunlight is AM1.5G. The sphere is far smaller than the wavelength, and a value for a range is a mean over photon energy. The dip is the lowest clear local minimum from 390 to 750 nm, and its place is only rough.", "The lowest plasmon is taken as the first energy at which ε₁ rises through zero with an ε₂ under 2, or under 5 if that zero is sharp. The strongest peak of energy loss can lie far higher. Over 8 eV ε₁ often grazes zero, so the plasmon can be many eV wide, and another zero could have counted. Its energy hasn't been tested against measurement."], "values": {"unscreened_plasma_energy_of_free_electrons_eV": 3.81, "least_unscreened_plasma_energy_over_polarisations_eV": 3.14, "polarisation_of_plasmon_and_onset": "along c", "lowest_plasmon_eV": 13.91, "interband_onset_eV": null, "reflectance_percent": {"450 nm": 49, "550 nm": 54, "633 nm": 59, "650 nm": 59}, "permittivity_at_633_nm": {"ε1": -0.76, "ε2": 26}, "dip_in_reflectance": {"wavelength_nm": 440, "reflectance_percent": 49}, "interband_ε2": {"0.5 eV": 21, "0.75 eV": 11, "1 eV": 12, "1.25 eV": 18, "1.5 eV": 25, "2 eV": 25, "3 eV": 15, "5 eV": 7.6}, "plasmonic_quality_−ε1/ε2_at_633_nm": 0.03, "colour_CIELAB": {"L*": 79, "a*": 2, "b*": 5, "C*": 5}, "sunlight_absorbed_by_an_opaque_piece_percent": 46, "daylight_through_a_10_nm_film_percent": 21, "width_of_hyperbolic_range_eV": 0.0, "absorption_of_a_small_sphere_in_water_um2_per_um3": {"400 to 700 nm": 14, "700 to 1350 nm": 3.9}, "mean_interband_ε2_from_800_to_2500_nm": 16}, "structure": {"cell": {"a": 4.067, "b": 4.415, "c": 7.671}, "sites": [["Y", "1a", 0, 0, 0], ["Y", "1b", 0, 0.5, 0.4882], ["Al", "1c", 0.5, 0, 0.3235], ["Al", "1c", 0.5, 0, 0.6487], ["Al", "1d", 0.5, 0.5, 0.1707], ["Sn", "1d", 0.5, 0.5, 0.8301]], "relaxed_in": "r²SCAN", "starting_structure": "a guess, made by putting other elements into another crystal's structure, and relaxing or resizing it with learned potentials"}, "ground_state": {"method": "r²SCAN", "program": "dft", "energy_above_hull_meV_per_atom": 79, "magnetic_order": "none"}, "notes_on_the_results": {"notes": ["The free electrons' plasma energy is 3.81 eV (3.1 along a, 4.0 along b and 4.2 along c). The plasmon is given for light polarised along c, where the crystal conducts best. That polarisation's ε₁ first rises through zero at 0.86 eV, but with an ε₂ of 14 that is too damped to count as a plasmon. The lowest zero that is sharp, or has little loss, is the plasmon at 13.91 eV.", "Up to 8 eV, the mean ε₂ of the transitions between bands has a local peak of 34 at 1.7 eV. For light polarised along c, the ε₂ of the transitions between bands is already over 1 at 0.3 eV, the lowest energy that is looked at, so no onset is given. A clear window, in which it stays under 1 just above the plasmon, is looked for only where the plasmon lies under 5 eV.", "At 633 nm, by axis, ε is 2.3 + 29i along a, −1.5 + 25i along b and −3.1 + 25i along c.", "The absorption of a small sphere of it in water has no strong, clear peak between 0.5 and 5 eV, but rises to 62 μm² per μm³ by 5 eV. The sphere's plasmon needs ε₁ near −3.5 and a small ε₂.", "From 2.30 eV to 3.53 eV, ε₁ is negative for one polarisation and positive for another, and that is the widest of several such stretches. But to count as hyperbolic it has to be larger in size than ε₂ in both, and no such range is 0.05 eV wide. Within that stretch it comes nearest at 3.00 eV, where ε is −5.2 + 13i along a, 3.6 + 16i along b and 5.6 + 16i along c."]}, "run_times": {"this_property": ["r²SCAN single point with independent-particle optics (6 atoms, 432 k-points, 216-point k-mesh for the optics, 73 bands, k·p interpolation between the k-points): 1.7 min on 4 vCPUs (Intel Xeon)."]}}